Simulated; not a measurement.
{"film": "Ir", "face": "Ir(211)", "precursor": "Ir(acac)3", "co_reactants": ["NH3"], "abbreviations": {"Hacac": "acetylacetone (enol), C5H8O2", "acac": "acetylacetonate, C5H7O2"}, "about": "A calculated cycle of thermal atomic layer deposition (ALD), in growth on one face of the film itself, so it says nothing of nucleation on another material. Its values are calculated, and use a measurement only where they say so. The precursor and the process may never have been tried, and volatility wasn't calculated. * marks an adsorbed species, (g) a gas and (s) a solid. Formulas show which atoms are joined, and no multiple bonds.", "caveat": "In rev-vdW-DF2's tests of this slab with Cl, CO and an adatom, a finer k-mesh than the energies' moved an energy of adsorption by up to 0.008 eV (0.4%), a wider cell (where the site was the same) by 0.009 eV (0.5%), and more held layers by 0.02 eV (1.2%), where the percentages are of those energies' mean size.", "series": ["Thermal ALD on Ir(211) with NH3, in which the metal's precursor changes", "Thermal ALD on Ir(211) from Ir(acac)3, in which the co-reactant changes", "Thermal ALD from Ir(acac)3 and NH3, in which the film or its face changes"], "conditions": "Ir(acac)3 at 10 Pa for 2 s, then NH3 at 100 Pa for 10 s, each followed by 5 s in vacuum.", "method": {"slab": "The slab was cut from the crystal at rev-vdW-DF2's lattice (a = 3.859 Å), and is 8.5 Å thick, with its lowest 50% of atoms held. It has (111) terraces three atoms wide, between (100) steps.", "dft": "Plane-wave PAW DFT in our DFT code. Each adsorbed fragment and each step was calculated alone on a slab about 11 to 14 Å wide. Learned potentials proposed poses and paths, and rev-vdW-DF2 gave the structures and the adsorbates' harmonic vibrations. r²SCAN+rVV10, optB88-vdW and RPBE are single points on those. optB88-vdW is close kin to rev-vdW-DF2, so their agreement shows little. RPBE has no dispersion, and can leave a molecule unbound on those structures, which acts as a false barrier to its landing, so its kinetics means little for bulky precursors.", "network": "The steps were listed by rule: the loss of each ligand, the scissions of small fragments, chosen transfers of H and of ligands, and the ways to volatile products. A step outside that list may be faster. A metal complex or silane that any of our cycles doses is taken only in the pose in which it lands, even where a step makes it on the face. Some have a form that is lower by 0.2 to about 2 eV, so such a step can be far too slow. A larger ligand breaks down only by the one or two routes that a rough search with the learned potential PET-MAD found easiest, and takes H in one order. That choice matters: for one Ru precursor, adding other cycles' carbon fragments cut the growth 7 to 600 times, and the precursor's own deposition thousands of times.", "rates": "Harmonic transition-state theory, on the adsorbates' own modes less a saddle's lowest, with those under 50 cm⁻¹ raised to that, and ideal gases with their full entropy. There's no tunnelling, and equivalent paths count once. Diffusion and a molecule's landing in its adsorbed state are assumed to have no barrier. An atom joins or leaves a solid, with no barrier, as a bare adatom. On a flat face a lone one usually lies well above the solid, so the last ligand may leave more easily at a real step or island. A metal atom can also do so with one of the face's O, as at a kink, and in a further run with one halogen. Either can give etching, which may or may not be real. Where DFT's layers of a compound film's own elements, or of Al or Zn, gather into islands, atoms also pass straight between those and the solids, which can speed etching as well as growth, though a step's values are a lone adatom's. Other atoms first have to leave theirs.", "simulation": "Our own mean-field rate equations, with 15 sites a nm² and nothing fitted to measurements, ran from the clean face for up to 100 cycles. Residues can go on building up for thousands, so even a growth that isn't marked as still changing may later fall, or stop. By-products never return, one with a metal, Si or B but no C or H leaves no faster than its vapour pressure in that functional allows (where it isn't also a reactant, and the calculated solids and 100 Pa of O2 can make it up; RPBE's is often many powers of ten above the others', and can give false etching), and the face keeps its structure. In a cycle, residues stay on top and block the face, and a solid that their chemical potentials favour is only noted. The precursor was also run by itself, on the steps that all its cycles on this face share, and once more with its metal's carbides, nitrides, oxides and phosphides free to grow and one atomic layer of the film within reach. Any carbon of its own can also become graphite, with no barrier, in a third such run, and in no other. In those three its own O, and its N except on a nitride, are crowded as its other fragments are. No other solid has a surface of its own, so the model can miss the growth of an oxide that ends a real window. The cycles ended sooner only where they repeated exactly, or were very slow to integrate. Any others are marked as still changing if their deposit varied by over 5% plus 0.005 atoms a nm² in the last 30, unless they swing. A swing's mean can depend on the time steps. Bare foreign adatoms that are under 1e-20 a site name no solid, unless the face also holds islands of them, or bare carbon chains.", "crowding": "A fragment's binding weakens as in DFT's layers of it, or of one with the same two or more atoms other than H, and steeply beyond the densest, which a small cell can make too sharp for a large ligand. Any other, and NH3, is raised by the layer's spreading pressure times its van der Waals footprint, and if it's volatile by at most its binding. Any attraction in DFT's layers is left out, unless single atoms gather into islands. A gas with a calculated vapour pressure counts as volatile above 1e-4 Pa, a sharp switch that can itself start or stop the growth. Only this cycle's own layers lend their curves, so another cycle on this face may crowd the same fragment differently. A molecule that may lie on top of the layer takes almost no room, so one that evaporates slowly can pile up past a layer. A metal complex's saddle is raised as its reactants are, and any other by the mean of its two sides. There are no hydrogen bonds between unlike species, so NH3 and H2O are hindered too much. In 5678 of our rev-vdW-DF2 calculations of a fragment or a saddle in a layer of another, made after this rule was chosen, the mean rise was 0.52 eV, and 0.80 eV by this rule, whose mean error was 0.50 eV (77% of the rises' mean size). 40% of those layers were of O, CO, Cl or F, and 75% on pure metals. A full layer can jam, since a step's products need their whole size in it, which can give a false lack of growth. Growth can be very sensitive to those sizes: making one residue 7% smaller cut one cycle's a hundredfold, and giving fragments that differ only in H their own sizes, in place of one, moved some onsets by over 200 K, in several functionals alike. The model also assumes that H crowds only H, that bare metal atoms crowd only each other, that a co-reactant's own O, N, halogen, Si, B, Al or Zn species crowd only each other (but for O beside a halide or oxide precursor), and that all the rest crowd each other. In DFT's layers those groups do crowd each other. The assumption stands in for a real layer's defects and for reactions on top of it, so the groups' amounts can add up to more than a real face holds. One further run has a single group. Where a layer was calculated in two cells, and its lone fragment binds more strongly in the wider one than in the narrower, that gain is left out, as is any smaller repulsion."}, "checks_against_measurements": ["This model missed our pass mark against published processes (70% of each outcome right, and temperatures within 50 K, better than guessing their median and 75% in order). So did an earlier version, whose cases guided its changes. It ran at its own doses, on flat faces, and is fitted to no case, but wasn't built blind to any. Growth counted, self-limited or not, at any temperature that the paper tried, unless one foreign solid stayed favoured. The figures are rev-vdW-DF2's. Its new cases are too few for a pass. Of 6 processes that grew the metal, it grew it in 3, but all of those are just old cases with one more dose. In 6 that grew an oxide or a nitride, it grew no metal, but nothing else either. For 7 precursors, its temperatures of decomposition were a mean 219 K from the published ones (42% of the absolute temperature; +162 K with its sign), or 120 K (23%; +40 K) if their carbon can become graphite, against 85 K for guessing their median. Many of the published ones are only upper bounds, and one is disputed. On the old cases, which are no test of the changes, it grew the metal in 19 of the 24 that did (RPBE in 4, and rev-vdW-DF2 in 2 if every adsorbate crowds every other), and wrongly in 3 of the 11 that didn't. It was off by 78 K (16%; +58 K) in 18 lowest reported temperatures of growth, against 47 K for guessing, and by 267 K (50%; +255 K) in 8 of decomposition, or 126 K (24%; +37 K) with graphite, against 86 K. Temperatures outside 50 to 650 °C count as those ends, and without graphite 9 of the 15 precursors didn't decompose below 650 °C. Most of the processes that grew the metal burn the ligands of Ru, Rh or Ir, and none confirms the model's growth from a chloride, or of a silicide or an aluminide.", "Against the tabulated enthalpies of 26 whole reactions of 12 precursors (halides, carbonyls and RuO₄), for each molecule of precursor, the mean absolute error was 1.57 eV (47% of the mean size) in rev-vdW-DF2, 1.59 (47%) in r²SCAN+rVV10, 1.94 (57%) in optB88-vdW and 1.76 (52%) in RPBE. Every one was too far uphill in every method, so the methods' spread doesn't show this error. VASP repeated three of them in all but RPBE, and was a further 0.05 to 0.36 eV uphill (2% to 13% of the error). In rev-vdW-DF2, 93 differences between them of over 0.3 eV (5.1 on average) were 15% off, and 95% had the right sign. So rev-vdW-DF2 missed our pass mark (0.5 eV and 15%). For 3 that burn two precursors' ligands, the mean absolute error was 5.53 eV (8.9% of the mean size) in rev-vdW-DF2, 4.46 (7.1%) in r²SCAN+rVV10, 5.67 (9.1%) in optB88-vdW and 4.88 (7.8%) in RPBE. So rev-vdW-DF2 missed our pass mark (the same).", "Against 15 barriers of small molecules on Ru, Rh, Ir and NiAl, derived from measurements (three are those of functionals that match molecular beams, one of them RPBE), the mean absolute error was 0.41 eV (46% of the mean size) in rev-vdW-DF2, 0.50 (55%) in r²SCAN+rVV10, 0.35 (39%) in optB88-vdW and 0.16 (18%) in RPBE. On average rev-vdW-DF2 put the 7 from the gas 0.56 eV (77%) too low, the 5 splittings on the surface 0.29 eV (31%) too low and the 3 recombinations 0.28 eV (22%) too high. In rev-vdW-DF2, 29 differences between them of over 0.2 eV (0.87 on average) were 58% off, and 86% had the right sign. So rev-vdW-DF2 missed our pass mark (0.2 eV and 25%, with differences under 50% off and 85% right in sign). RPBE met it. Trends between faces are barely tested. No measured case had a halogen, a precursor or a large ligand, or was on Mo or a silicide.", "Against 9 binding energies of H, O and small molecules on Ru, Rh and Ir, derived from measurements, the mean absolute error was 0.33 eV (29% of the mean size) in rev-vdW-DF2, 0.49 (43%) in r²SCAN+rVV10, 0.33 (29%) in optB88-vdW and 0.29 (25%) in RPBE. In rev-vdW-DF2, all of them were too strong. RPBE's error is mostly that of NH₃ and two alkanes, which it binds too weakly or not at all. In rev-vdW-DF2, 7 differences between them of over 0.2 eV (0.61 on average) were 25% off, and 100% had the right sign. So rev-vdW-DF2 missed our pass mark (0.2 eV and 25%, with differences under 50% off and 85% right in sign). Trends between faces are barely tested. No measured case had a halogen, a precursor or a large ligand, or was on Mo or a compound."], "this_network": {"fragments": 72, "steps": {"with a saddle": 108, "with no saddle on their lowest proposed path": 3, "with an estimated top": 1}, "layers": 17}, "how_steps_are_given": "Each functional's list is the reaction energy and the barrier (electronic, in eV), and log10 of the rate constant per second at 200, 300 and 400 °C. All are for the bare face, and count from reactants that lie apart, so crowding changes them. A rate is the constant times each reactant's coverage, and a landing's is for one site at its dose's pressure. The bonds and the prefactor are rev-vdW-DF2's, and the prefactor goes with the electronic barrier at 300 °C. The lists of fastest steps rank only scissions, chosen transfers and desorption, and not additions or most other reverse steps, which may be faster.", "cycle": {"simulation": "rev-vdW-DF2's at 350 °C", "outcome": "self-limited growth", "its last cycle's balance for each Ir atom, to two figures, without traces but with side reactions, which an endless supply of gas can make huge": "Ir(acac)3(g) + 68000 NH3(g) → Ir(s) + 9 HCN(g) + 6 CO(g) + 100000 H2(g) + 34000 N2(g)", "route": "One closed route along that cycle's net flows, for one unit of Ir. Others run beside it, so its net reaction needn't be the balance.", "net": {"reaction": "Ir(acac)3(g) + 9 NH3(g) → Ir(s) + 9 HCN(g) + 6 CO(g) + 39/2 H2(g)", "electronic energy, and free energy at 200, 300 and 400 °C with each gas at 1 bar, in eV": {"rev-vdW-DF2": [28.12, 7.02, 3.63, 0.21], "r²SCAN+rVV10": [31.37, 10.26, 6.88, 3.46], "optB88-vdW": [26.98, 5.88, 2.49, -0.93], "RPBE": [24.9, 3.79, 0.41, -3.01]}, "agreement": "The functionals agree on the sign at 300 °C, where they differ by up to 6.47 eV, or 193% of its mean size.", "by_other_methods": {"about": "Enthalpy at 298 K, partly from measurement. The gases and the solid's free atoms are in each method, in Gaussians, with rev-vdW-DF2's vibrations. The atoms condense by their elements' measured enthalpies of sublimation (CRC Handbook, 2000), and a compound forms from its elements in rev-vdW-DF2. It has no spin–orbit coupling, whose lowering of a heavy atom would put deposition further downhill. No rate or simulation uses it. Against the tabulated enthalpies of 12 reductions of gaseous halides and oxides by H₂, the mean absolute error was 0.46 eV (20% of the mean size) in ωB97M-V, 0.55 (23%) in ωB97M(2) and 0.35 (15%) in CCSD(T). So ωB97M-V missed our pass mark (0.5 eV and 15%). On the 26 reactions by which the slabs' methods were checked, the mean absolute error was 0.72 eV (21% of the mean size) in ωB97M-V, 0.85 (25%) in ωB97M(2) and 0.32 (9.4%) in CCSD(T). On the 3 that burn ligands, the mean absolute error was 1.68 eV (2.7% of the mean size) in ωB97M-V, 1.68 (2.7%) in ωB97M(2) and 0.32 (2.1%) in CCSD(T) (on the 1 that gave a value). No scored case had Rh or Ir.", "enthalpy_at_25_°C_eV": {"ωB97M-V": 22.37, "ωB97M(2)": 21.92}}}, "doses": [{"dose": "Ir(acac)3", "sum": "Ir(acac)3(g) → Ir(s) + 6 CO(g) + 21/2 H2(g) + 9/2 C2*", "steps": [{"step": "Ir(acac)3(g) → Ir(acac)3*", "rev-vdW-DF2": [-3.22, 0.0, 3.6, 3.5, 3.5], "r²SCAN+rVV10": [-3.99, 0.0, 3.6, 3.5, 3.5], "optB88-vdW": [-3.32, 0.0, 3.6, 3.5, 3.5], "RPBE": [-0.34, 0.0, -1.5, -2.0, -2.4]}, {"step": "Ir(acac)3* → Ir(CH3C(O)CC(CH3)O)(acac)2* + H*", "rev-vdW-DF2": [-1.62, 0.65, 6.8, 7.7, 8.3], "r²SCAN+rVV10": [-1.89, 0.43, 9.2, 9.6, 10.0], "optB88-vdW": [-1.47, 0.77, 5.5, 6.7, 7.4], "RPBE": [-0.4, 1.73, -4.7, -1.8, 0.3], "bonds_at_the_saddle": "C–H 1.43 Å", "log10_prefactor": 13.4}, {"step": "Ir(CH3C(O)CC(CH3)O)(acac)2* → Ir(acac)2* + CH3C(O)CC(CH3)O*", "rev-vdW-DF2": [-2.15, 0.33, 10.1, 10.6, 10.9], "r²SCAN+rVV10": [-2.28, 0.32, 10.2, 10.7, 11.0], "optB88-vdW": [-1.93, 0.43, 9.0, 9.7, 10.2], "RPBE": [-2.61, 0.32, 10.1, 10.6, 11.0], "bonds_at_the_saddle": "Ir–O 3.10 Å", "log10_prefactor": 13.5}, {"step": "Ir(acac)2* → Ir(acac)* + acac*", "rev-vdW-DF2": [-0.45, 0.56, 7.2, 8.2, 9.0], "r²SCAN+rVV10": [-0.45, 0.6, 6.7, 7.8, 8.6], "optB88-vdW": [-0.4, 0.45, 8.3, 9.2, 9.8], "RPBE": [-0.79, 0.57, 7.0, 8.1, 8.8], "bonds_at_the_saddle": "Ir–O 3.47 Å", "log10_prefactor": 13.1}, {"step": "Ir(acac)* → Ir(CH3C(O)CC(CH3)O)* + H*", "rev-vdW-DF2": [-0.35, 0.76, 6.5, 7.7, 8.6], "r²SCAN+rVV10": [-0.42, 0.81, 5.9, 7.3, 8.2], "optB88-vdW": [-0.22, 0.8, 6.1, 7.4, 8.3], "RPBE": [-0.04, 0.56, 8.6, 9.5, 10.1], "bonds_at_the_saddle": "C–H 1.51 Å", "log10_prefactor": 14.4}, {"step": "Ir(CH3C(O)CC(CH3)O)* → Ir* + CH3C(O)CC(CH3)O*", "note": "Its lowest proposed path only rose, with no saddle, so the barrier is a lower bound for that path.", "rev-vdW-DF2": [-0.19, 0.52, 6.5, 7.5, 8.3], "r²SCAN+rVV10": [-0.13, 0.63, 5.4, 6.6, 7.5], "optB88-vdW": [-0.3, 0.39, 7.9, 8.7, 9.3], "RPBE": [-0.65, 0.05, 11.5, 11.7, 11.8], "log10_prefactor": 12.2}, {"step": "acac* → CH3C(O)CC(CH3)O* + H*", "rev-vdW-DF2": [-0.38, 0.55, 8.3, 9.2, 9.8], "r²SCAN+rVV10": [-0.44, 0.57, 8.1, 9.0, 9.7], "optB88-vdW": [-0.37, 0.57, 8.2, 9.1, 9.7], "RPBE": [-0.48, 0.51, 8.8, 9.6, 10.1], "bonds_at_the_saddle": "C–H 1.49 Å", "log10_prefactor": 14.1}, {"step": "CH3C(O)CC(CH3)O* → CH3C(O)CC(CH2)O* + H*", "times": "3", "rev-vdW-DF2": [-0.12, 0.86, 4.5, 5.8, 6.7], "r²SCAN+rVV10": [-0.32, 0.89, 4.1, 5.5, 6.5], "optB88-vdW": [0.01, 0.89, 4.2, 5.6, 6.6], "RPBE": [0.61, 1.15, 1.4, 3.2, 4.6], "bonds_at_the_saddle": "C–H 1.93 Å", "log10_prefactor": 13.4}, {"step": "CH3C(O)CC(CH2)O* → CH3C(O)CC(CH)O* + H*", "times": "3", "rev-vdW-DF2": [-0.3, 0.63, 7.4, 8.3, 9.0], "r²SCAN+rVV10": [-0.48, 0.54, 8.4, 9.1, 9.7], "optB88-vdW": [-0.16, 0.77, 5.9, 7.1, 8.0], "RPBE": [-0.13, 0.81, 5.5, 6.8, 7.7], "bonds_at_the_saddle": "C–H 1.43 Å", "log10_prefactor": 13.9}, {"step": "CH3C(O)CC(CH)O* → CH2C(O)CC(CH)O* + H*", "times": "3", "rev-vdW-DF2": [-0.44, 0.71, 6.0, 7.1, 7.9], "r²SCAN+rVV10": [-0.49, 0.65, 6.6, 7.6, 8.3], "optB88-vdW": [-0.41, 0.79, 5.1, 6.3, 7.2], "RPBE": [-0.4, 0.91, 3.8, 5.3, 6.3], "bonds_at_the_saddle": "C–H 1.37 Å", "log10_prefactor": 13.3}, {"step": "CH2C(O)CC(CH)O* → CH2C(O)CCO* + CH*", "times": "3", "rev-vdW-DF2": [-0.09, 1.33, 0.4, 2.8, 4.5], "r²SCAN+rVV10": [-0.07, 1.38, -0.2, 2.3, 4.1], "optB88-vdW": [-0.05, 1.35, 0.2, 2.6, 4.3], "RPBE": [-0.26, 1.31, 0.6, 3.0, 4.6], "bonds_at_the_saddle": "C–C 2.25 Å", "log10_prefactor": 14.5}, {"step": "CH2C(O)CCO* → CHC(O)CCO* + H*", "times": "3", "rev-vdW-DF2": [-0.11, 0.64, 8.2, 9.2, 9.9], "r²SCAN+rVV10": [-0.22, 0.67, 7.8, 8.9, 9.6], "optB88-vdW": [-0.02, 0.67, 7.8, 8.9, 9.6], "RPBE": [-0.21, 0.47, 10.0, 10.7, 11.2], "bonds_at_the_saddle": "C–H 1.48 Å", "log10_prefactor": 14.8}, {"step": "CHC(O)CCO* → CHC(C)O* + CO*", "times": "3", "rev-vdW-DF2": [-1.73, 0.51, 8.3, 9.2, 9.9], "r²SCAN+rVV10": [-1.87, 0.59, 7.5, 8.5, 9.3], "optB88-vdW": [-1.75, 0.46, 8.8, 9.6, 10.2], "RPBE": [-2.02, 0.45, 9.0, 9.8, 10.3], "bonds_at_the_saddle": "C–C 1.93 Å", "log10_prefactor": 13.7}, {"step": "CHC(C)O* → CCO* + CH*", "times": "3", "rev-vdW-DF2": [-0.02, 0.92, 4.3, 5.9, 7.1], "r²SCAN+rVV10": [-0.06, 0.97, 3.8, 5.5, 6.7], "optB88-vdW": [0.04, 0.9, 4.4, 6.1, 7.2], "RPBE": [0.0, 0.91, 4.3, 5.9, 7.1], "bonds_at_the_saddle": "C–C 2.20 Å", "log10_prefactor": 14.0}, {"step": "CCO* → CO* + C*", "times": "3", "rev-vdW-DF2": [-1.06, 0.35, 9.6, 10.2, 10.7], "r²SCAN+rVV10": [-1.23, 0.32, 9.9, 10.5, 10.9], "optB88-vdW": [-1.14, 0.31, 10.0, 10.6, 11.0], "RPBE": [-1.28, 0.14, 11.8, 12.0, 12.2], "bonds_at_the_saddle": "C–C 1.76 Å", "log10_prefactor": 13.3}, {"step": "CO* → CO(g)", "times": "6", "rev-vdW-DF2": [2.45, 2.45, -9.7, -5.3, -2.3], "r²SCAN+rVV10": [2.71, 2.71, -12.5, -7.6, -4.2], "optB88-vdW": [2.4, 2.4, -9.1, -4.8, -1.9], "RPBE": [2.14, 2.14, -6.4, -2.6, 0.1], "log10_prefactor": 16.2}, {"step": "CH* → C* + H*", "times": "3/2", "rev-vdW-DF2": [0.05, 0.94, 4.4, 6.0, 7.1], "r²SCAN+rVV10": [-0.08, 0.89, 4.9, 6.4, 7.4], "optB88-vdW": [0.09, 0.99, 3.9, 5.5, 6.7], "RPBE": [0.12, 0.99, 3.9, 5.5, 6.7], "bonds_at_the_saddle": "C–H 1.51 Å", "log10_prefactor": 14.2}, {"step": "CH* + C* → CHC*", "times": "9/2", "rev-vdW-DF2": [-0.23, 1.12, 1.4, 3.5, 4.9], "r²SCAN+rVV10": [-0.16, 1.18, 0.8, 3.0, 4.5], "optB88-vdW": [-0.19, 1.12, 1.4, 3.4, 4.9], "RPBE": [-0.15, 1.17, 0.9, 3.0, 4.5], "bonds_at_the_saddle": "C–C 2.28 Å", "log10_prefactor": 13.3}, {"step": "CHC* → C2* + H*", "times": "9/2", "rev-vdW-DF2": [0.2, 1.07, 3.0, 4.9, 6.1], "r²SCAN+rVV10": [0.09, 1.04, 3.3, 5.1, 6.3], "optB88-vdW": [0.26, 1.13, 2.4, 4.3, 5.7], "RPBE": [0.26, 1.14, 2.4, 4.3, 5.6], "bonds_at_the_saddle": "C–H 1.53 Å", "log10_prefactor": 14.3}, {"step": "2 H* → H2*, with no saddle by assumption", "times": "21/2", "note": "Many starts of H2* fell apart as they relaxed on the learned potential PET-MAD, so the simulation lets it split and rejoin with no saddle, beside any path that has one. DFT didn't test that.", "reaction_energy_eV": {"rev-vdW-DF2": 1.48, "r²SCAN+rVV10": 1.76, "optB88-vdW": 1.35, "RPBE": 1.31}}, {"step": "H2* → H2(g)", "times": "21/2", "rev-vdW-DF2": [0.06, 0.06, 11.6, 11.6, 11.5], "r²SCAN+rVV10": [0.07, 0.07, 11.5, 11.5, 11.4], "optB88-vdW": [0.07, 0.07, 11.4, 11.4, 11.4], "RPBE": [-0.02, 0.0, 12.4, 12.2, 12.1], "log10_prefactor": 12.1}, {"step": "Ir* → Ir(s)", "reaction_energy_eV": {"rev-vdW-DF2": -0.52, "r²SCAN+rVV10": -0.51, "optB88-vdW": -0.49, "RPBE": -0.47}}]}, {"dose": "NH3", "sum": "9 NH3(g) + 9/2 C2* → 9 HCN(g) + 9 H2(g)", "steps": [{"step": "NH3(g) → NH3*", "times": "9", "rev-vdW-DF2": [-1.46, 0.0, 5.3, 5.2, 5.2], "r²SCAN+rVV10": [-1.63, 0.0, 5.3, 5.2, 5.2], "optB88-vdW": [-1.43, 0.0, 5.3, 5.2, 5.2], "RPBE": [-0.95, 0.0, 5.3, 5.2, 5.2]}, {"step": "NH3* → NH2* + H*", "times": "9", "rev-vdW-DF2": [-0.61, 0.92, 4.3, 5.8, 6.8], "r²SCAN+rVV10": [-0.71, 0.9, 4.5, 5.9, 6.9], "optB88-vdW": [-0.57, 0.96, 3.8, 5.3, 6.4], "RPBE": [-0.53, 0.99, 3.5, 5.1, 6.2], "bonds_at_the_saddle": "N–H 1.37 Å", "log10_prefactor": 13.8}, {"step": "NH2* → NH* + H*", "times": "9", "rev-vdW-DF2": [0.11, 1.38, 0.6, 2.8, 4.4], "r²SCAN+rVV10": [0.07, 1.41, 0.3, 2.5, 4.1], "optB88-vdW": [0.14, 1.44, -0.1, 2.2, 3.9], "RPBE": [0.14, 1.51, -0.8, 1.6, 3.4], "bonds_at_the_saddle": "N–H 1.48 Å", "log10_prefactor": 14.9}, {"step": "NH* → H* + N*", "times": "9", "rev-vdW-DF2": [-0.14, 1.17, 2.2, 4.1, 5.4], "r²SCAN+rVV10": [-0.24, 1.15, 2.4, 4.2, 5.5], "optB88-vdW": [-0.11, 1.23, 1.5, 3.5, 4.9], "RPBE": [-0.13, 1.27, 1.0, 3.1, 4.6], "bonds_at_the_saddle": "N–H 1.41 Å", "log10_prefactor": 14.3}, {"step": "C2* + H* → CHC*", "times": "9/2", "rev-vdW-DF2": [-0.2, 0.87, 3.8, 5.4, 6.6], "r²SCAN+rVV10": [-0.09, 0.95, 2.9, 4.7, 6.0], "optB88-vdW": [-0.26, 0.87, 3.8, 5.4, 6.6], "RPBE": [-0.26, 0.87, 3.8, 5.4, 6.6], "bonds_at_the_saddle": "C–H 1.53 Å", "log10_prefactor": 13.1}, {"step": "CHC* → CH* + C*", "times": "9/2", "rev-vdW-DF2": [0.23, 1.35, -0.8, 1.7, 3.4], "r²SCAN+rVV10": [0.16, 1.33, -0.7, 1.8, 3.5], "optB88-vdW": [0.19, 1.31, -0.4, 1.9, 3.6], "RPBE": [0.15, 1.32, -0.5, 1.9, 3.6], "bonds_at_the_saddle": "C–C 2.28 Å", "log10_prefactor": 13.5}, {"step": "CH* → C* + H*", "times": "9/2", "values": "as above"}, {"step": "C* + N* → CN*", "times": "9", "rev-vdW-DF2": [0.1, 1.28, -0.5, 1.8, 3.5], "r²SCAN+rVV10": [0.18, 1.38, -1.7, 0.9, 2.7], "optB88-vdW": [0.16, 1.32, -1.0, 1.5, 3.2], "RPBE": [0.27, 1.41, -1.9, 0.7, 2.5], "bonds_at_the_saddle": "C–N 2.09 Å", "log10_prefactor": 13.1}, {"step": "CN* + H* → HCN*", "times": "9", "rev-vdW-DF2": [0.4, 0.92, 3.3, 5.0, 6.3], "r²SCAN+rVV10": [0.54, 0.98, 2.7, 4.5, 5.8], "optB88-vdW": [0.24, 0.92, 3.3, 5.0, 6.2], "RPBE": [0.12, 0.92, 3.3, 5.0, 6.2], "bonds_at_the_saddle": "C–H 1.49 Å", "log10_prefactor": 13.1}, {"step": "HCN* → HCN(g)", "times": "9", "rev-vdW-DF2": [2.01, 2.01, -4.5, -0.9, 1.6], "r²SCAN+rVV10": [2.27, 2.27, -7.3, -3.2, -0.4], "optB88-vdW": [1.92, 1.92, -3.6, -0.1, 2.3], "RPBE": [1.42, 1.42, 1.8, 4.3, 6.0], "log10_prefactor": 16.7}, {"step": "2 H* → H2*, with no saddle by assumption", "times": "9", "values": "as above"}, {"step": "H2* → H2(g)", "times": "9", "values": "as above"}]}]}, "competing_reactions": {"fastest_steps_of_each_reactant_and_ligand": {"Ir(acac)3*": [{"step": "Ir(acac)3* → Ir(CH3C(O)CC(CH3)O)(acac)2* + H*", "values": "as above"}, {"step": "Ir(acac)3* → Ir(acac)2* + acac*", "note": "Its top is the highest of several saddles.", "rev-vdW-DF2": [-3.38, 1.22, 1.1, 3.3, 4.9], "r²SCAN+rVV10": [-3.73, 1.22, 1.1, 3.3, 4.9], "optB88-vdW": [-3.03, 1.21, 1.3, 3.4, 4.9], "RPBE": [-2.54, 1.51, -2.0, 0.7, 2.7], "bonds_at_the_saddle": "Ir–O 2.03 Å", "log10_prefactor": 14.0}, {"step": "Ir(acac)3* + H* → Ir(acac)2* + Hacac*", "note": "Its top isn't a converged saddle, but is held where a learned potential's was.", "rev-vdW-DF2": [-2.79, 2.12, -7.9, -4.0, -1.3], "r²SCAN+rVV10": [-3.06, 2.26, -9.3, -5.2, -2.3], "optB88-vdW": [-2.45, 2.12, -7.8, -3.9, -1.2], "RPBE": [-1.86, 2.52, -12.1, -7.5, -4.3], "log10_prefactor": 14.7}, {"step": "Ir(acac)3* → Ir(acac)3(g)", "rev-vdW-DF2": [3.22, 3.22, -12.7, -6.7, -2.6], "r²SCAN+rVV10": [3.99, 3.99, -20.8, -13.5, -8.3], "optB88-vdW": [3.32, 3.32, -13.8, -7.6, -3.3], "RPBE": [0.34, 0.34, 13.0, 13.1, 13.1], "log10_prefactor": 21.6}], "NH3*": [{"step": "NH3* + O* → NH2* + OH*", "rev-vdW-DF2": [-0.32, 0.82, 5.0, 6.3, 7.2], "r²SCAN+rVV10": [-0.39, 0.89, 4.2, 5.6, 6.6], "optB88-vdW": [-0.3, 0.82, 4.9, 6.2, 7.1], "RPBE": [-0.26, 0.75, 5.7, 6.9, 7.7], "bonds_at_the_saddle": "N–H 1.47 Å, H–O 1.09 Å", "log10_prefactor": 13.4}, {"step": "NH3* → NH2* + H*", "values": "as above"}, {"step": "NH3* + NH* → 2 NH2*", "rev-vdW-DF2": [-0.72, 0.8, 4.1, 5.4, 6.2], "r²SCAN+rVV10": [-0.78, 0.85, 3.6, 4.9, 5.9], "optB88-vdW": [-0.71, 0.8, 4.1, 5.3, 6.2], "RPBE": [-0.67, 0.92, 2.8, 4.3, 5.4], "bonds_at_the_saddle": "N–H 1.24 Å, H–N 1.38 Å", "log10_prefactor": 12.4}, {"step": "NH3* → NH3(g)", "rev-vdW-DF2": [1.46, 1.46, 1.0, 3.4, 5.1], "r²SCAN+rVV10": [1.63, 1.63, -0.8, 2.0, 3.9], "optB88-vdW": [1.43, 1.43, 1.3, 3.7, 5.4], "RPBE": [0.95, 0.95, 6.4, 7.9, 9.0], "log10_prefactor": 16.3}], "acac*": [{"step": "acac* → CH3C(O)CC(CH3)O* + H*", "values": "as above"}, {"step": "acac* → CH3C(CH)O* + CH3CO*", "rev-vdW-DF2": [-0.55, 0.65, 6.5, 7.7, 8.5], "r²SCAN+rVV10": [-0.6, 0.68, 6.2, 7.4, 8.3], "optB88-vdW": [-0.56, 0.64, 6.7, 7.8, 8.6], "RPBE": [-0.72, 0.66, 6.5, 7.6, 8.5], "bonds_at_the_saddle": "C–C 2.10 Å", "log10_prefactor": 13.4}, {"step": "acac* + NH3* → Hacac* + NH2*", "rev-vdW-DF2": [-0.02, 1.06, 2.4, 4.2, 5.4], "r²SCAN+rVV10": [-0.05, 1.14, 1.5, 3.4, 4.8], "optB88-vdW": [0.01, 1.01, 2.9, 4.6, 5.8], "RPBE": [0.14, 1.14, 1.6, 3.5, 4.8], "bonds_at_the_saddle": "N–H 1.43 Å, O–H 1.11 Å", "log10_prefactor": 13.5}]}, "the_precursor_alone": {"about": "One dose and purge of the precursor on the clean face at 400 °C, in rev-vdW-DF2's simulation.", "gases_given_off_less_taken_up_per_nm2": {"H2(g)": 8.7, "CO(g)": 5.0, "Ir(acac)3(g)": -0.83}, "left_on_each_nm2": {"C2*": 3.7}, "one_of_its_routes": "Ir(acac)3(g) → Ir(s) + 6 CO(g) + 21/2 H2(g) + 9/2 C2*", "steps": [{"step": "Ir(acac)3(g) → Ir(acac)3*", "values": "as above"}, {"step": "Ir(acac)3* → Ir(CH3C(O)CC(CH3)O)(acac)2* + H*", "values": "as above"}, {"step": "Ir(CH3C(O)CC(CH3)O)(acac)2* → Ir(acac)2* + CH3C(O)CC(CH3)O*", "values": "as above"}, {"step": "Ir(acac)2* → Ir(acac)* + acac*", "values": "as above"}, {"step": "Ir(acac)* → Ir(CH3C(O)CC(CH3)O)* + H*", "values": "as above"}, {"step": "Ir(CH3C(O)CC(CH3)O)* → Ir* + CH3C(O)CC(CH3)O*", "values": "as above"}, {"step": "acac* → CH3C(O)CC(CH3)O* + H*", "values": "as above"}, {"step": "CH3C(O)CC(CH3)O* → CH3C(O)CC(CH2)O* + H*", "times": "3", "values": "as above"}, {"step": "CH3C(O)CC(CH2)O* → CH3C(O)CC(CH)O* + H*", "times": "3", "values": "as above"}, {"step": "CH3C(O)CC(CH)O* → CH2C(O)CC(CH)O* + H*", "times": "3", "values": "as above"}, {"step": "CH2C(O)CC(CH)O* → CH2C(O)CCO* + CH*", "times": "3", "values": "as above"}, {"step": "CH2C(O)CCO* → CHC(O)CCO* + H*", "times": "3", "values": "as above"}, {"step": "CHC(O)CCO* → CHC(C)O* + CO*", "times": "3", "values": "as above"}, {"step": "CHC(C)O* → CCO* + CH*", "times": "3", "values": "as above"}, {"step": "CCO* → CO* + C*", "times": "3", "values": "as above"}, {"step": "CO* → CO(g)", "times": "6", "values": "as above"}, {"step": "CH* → C* + H*", "times": "3/2", "values": "as above"}, {"step": "CH* + C* → CHC*", "times": "9/2", "values": "as above"}, {"step": "CHC* → C2* + H*", "times": "9/2", "values": "as above"}, {"step": "2 H* → H2*, with no saddle by assumption", "times": "21/2", "values": "as above"}, {"step": "H2* → H2(g)", "times": "21/2", "values": "as above"}, {"step": "Ir* → Ir(s)", "values": "as above"}]}, "by_thermodynamics": {"about": "Each reactant's most favourable overall reaction by itself or with the film, whatever its rate, among the calculated solids and this network's gases, by rev-vdW-DF2's free energy at 300 °C.", "Ir(acac)3": {"reaction": "Ir(acac)3(g) → Ir(s) + 27/4 C(s) + 3 CO2(g) + 21/4 CH4(g)", "electronic energy, and free energy at 200, 300 and 400 °C with each gas at 1 bar, in eV": {"rev-vdW-DF2": [-4.68, -9.81, -10.78, -11.72], "r²SCAN+rVV10": [-4.52, -9.65, -10.61, -11.55], "optB88-vdW": [-4.56, -9.69, -10.65, -11.59], "RPBE": [-5.51, -10.64, -11.61, -12.55]}, "agreement": "The functionals agree on the sign at 300 °C, where they differ by up to 1.00 eV, or 9% of its mean size."}, "NH3": {"reaction": "NH3(g) → 3/2 H2(g) + 1/2 N2(g)", "electronic energy, and free energy at 200, 300 and 400 °C with each gas at 1 bar, in eV": {"rev-vdW-DF2": [0.84, -0.01, -0.12, -0.24], "r²SCAN+rVV10": [0.99, 0.14, 0.03, -0.09], "optB88-vdW": [0.77, -0.08, -0.19, -0.31], "RPBE": [0.8, -0.05, -0.16, -0.28]}, "agreement": "The functionals disagree on the sign at 300 °C, where they differ by up to 0.22 eV, or 176% of its mean size."}}, "decomposition_in_the_gas": {"method": "Single points in Gaussian bases in our DFT code, on PBE0-D3(BJ) structures, for the single steps that a search with the learned potential OrbMol-v2 found likeliest. Saddles have transition-state theory's rates, and bonds that break without one a ceiling, from rejoining at every collision. The rates are for 10 Pa of the vapour in 100 Pa of N2, and are forward ones alone, so less is lost where the products rejoin. Surfaces, chains and routes of several steps aren't counted, and can be far faster. Against 5 measured rates of silanes' and aluminium alkyls' eliminations at high pressure, the rates were off by a mean factor of 18.1 in ωB97M-V, 19.8 in PBE0-D3(BJ) and 86.0 in r²SCAN-D4. As free-energy barriers, in ωB97M-V, 8 differences between them of over 0.2 eV (0.68 on average) were 29% off, and 100% had the right sign. So ωB97M-V missed our pass mark (tenfold, with differences under 50% off and 85% right in sign). No transition metal's rate was checked, nor the slowing at low pressure. These rates aren't in the simulation.", "Ir(acac)3": {"fastest_at_400_°C": "Ir(acac)3 → Ir(acac)2 + acac", "log10 of a ceiling on the calculated channels' forward rate per second at 200, 300 and 400 °C": {"ωB97M-V": [-12.3, -6.2, -2.0], "PBE0-D3(BJ)": [-11.5, -5.6, -1.4], "r²SCAN-D4": [-12.6, -6.5, -2.2], "ωB97M(2)": [-14.3, -7.9, -3.4]}}, "NH3": {"fastest_at_400_°C": "NH3 → NH2 + H", "log10 of a ceiling on the calculated channels' forward rate per second at 200, 300 and 400 °C": {"ωB97M-V": [-38.2, -29.6, -23.6], "PBE0-D3(BJ)": [-36.8, -28.6, -22.7], "r²SCAN-D4": [-36.3, -28.1, -22.3], "ωB97M(2)": [-38.4, -29.8, -23.8], "CCSD(T)": [-37.9, -29.4, -23.5]}}}}, "simulated_growth": {"about": "Simulated every 25 °C. Growth is the metal's atoms a nm² in the last cycle, and counts from 0.15. It's unlimited, as in chemical vapour deposition, if it's over 30 or if a dose of the precursor by itself still deposits over a quarter as much after 200 to 1,900 s of it, on the shared steps, which lack any traps or routes that this cycle's add. That deposit may then still be changing, by tenfold or more. What one reactant deposits otherwise is named at about that share, and etching is a net loss of the metal. Such rates assume an endless supply of gas. Self-limited growth needn't be saturated, since the cycle may clear the residues that stop a reactant by itself. A window is where growth is self-limited, the metal's share of the deposit is within 9 at.% of the film's, the precursor doesn't go on depositing with its residues, and no foreign solid is named. One is named only if it's favoured at the end of every dose (in unlimited growth, of the precursor's), among the elements and the incomplete set of compounds, nearly all binary, that were calculated. The face also has to hold over one atom a nm² of each of its foreign elements, even if only in whole ligands, so a solid may be favoured within a window too. Of several, the one that gains most for each of its atoms is named, though another may be more stable. All four functionals put every checked deposition from a halide, a carbonyl or RuO4 too far uphill, by about half of its enthalpy's mean size, so a lack of growth, or etching, may be false even where they agree.", "doubt": "In the model all sites are alike, and each fragment and top has the best place that was found, so on this face every site can act as the step's edge, and the terraces have no paths of their own. The precursor's carbon has no sink in the model's main runs, so any that stays shuts the face, and limits the growth by assumption. A lack of deposition by the precursor alone, or a window's upper end, is therefore no sign that it's stable. In the other limit, if its carbon can also become graphite with no barrier, which may be too easy, the precursor alone first goes on depositing at 250 °C in rev-vdW-DF2. Only bare C atoms and chains become graphite, so any other fragments can jam the face, and delay that by over 100 K.", "rev-vdW-DF2": {"outcomes": {"50 to 225 °C": "no growth of Ir, with solid C favoured", "250 °C": "self-limited growth, with solid C favoured", "275 to 650 °C": "self-limited growth"}, "°C": [100, 150, 200, 250, 300, 350, 400], "Ir in a cycle": [0, 0, 0.021, 0.28, 0.74, 0.63, 0.7], "Ir from the precursor alone, with no sink for its carbon": [0, 0, 0, 0, 0, 0, 0], "Ir from the precursor alone, if its residues can form solids, and its carbon graphite, with no barrier": [0, 0, 0.024, 0.55, 4.5, 26, 120], "C left in broken ligands by its first dose": [14, 14, 12, 8.1, 7.8, 7.7, 7.5], "at_225_°C_where_the_cycles_give_no_growth": {"left_on_each_nm2": {"N*": 2.7, "H*": 2.3, "C2*": 1.6, "CHC*": 1.4}, "most_limiting_step": "CH* + C* → CHC*, in the dose and purge of Ir(acac)3. Its barrier on the bare face is 1.12 eV. Made ten times faster both ways, it raises the growth a few cycles later from 0.095 to 0.21, the most of 40 tried that pile up no residue. Over the last 20 of 200 more cycles the mean growth is 0.21 with that haste, and 0.095 without."}}, "r²SCAN+rVV10": {"outcomes": {"50 to 225 °C": "no growth of Ir, with solid C favoured", "250 to 275 °C": "self-limited growth, with solid C favoured", "300 to 650 °C": "self-limited growth"}, "°C": [100, 150, 200, 250, 300, 350, 400], "Ir in a cycle": [0, 0, 0.0074, 0.21, 0.96, 1.0, 0.94], "Ir from the precursor alone, with no sink for its carbon": [0, 0, 0, 0, 0, 0, 0], "Ir from the precursor alone, if its residues can form solids, and its carbon graphite, with no barrier": [0, 0, 0.011, 0.15, 1.6, 13, 79], "C left in broken ligands by its first dose": [12, 14, 14, 12, 9.7, 11, 11], "at_225_°C_where_the_cycles_give_no_growth": {"left_on_each_nm2": {"H*": 5.5, "N*": 3.2, "CHC*": 2.4, "CO*": 2.2}}}, "optB88-vdW": {"outcomes": {"50 to 225 °C": "no growth of Ir, with solid C favoured", "250 °C": "self-limited growth, with solid C favoured", "275 to 650 °C": "self-limited growth"}, "°C": [100, 150, 200, 250, 300, 350, 400], "Ir in a cycle": [0, 0, 0.029, 0.4, 0.91, 0.79, 0.83], "Ir from the precursor alone, with no sink for its carbon": [0, 0, 0, 0, 0, 0, 0], "Ir from the precursor alone, if its residues can form solids, and its carbon graphite, with no barrier": [0, 0.0056, 0.042, 0.84, 7.5, 50, 230], "C left in broken ligands by its first dose": [14, 14, 12, 8.3, 8.0, 7.7, 7.4], "at_225_°C_where_the_cycles_give_no_growth": {"left_on_each_nm2": {"N*": 2.6, "C2*": 1.8, "CHC*": 1.4, "CO*": 0.72}, "most_limiting_step": "CH* + C* → CHC*, in the dose and purge of Ir(acac)3. Its barrier on the bare face is 1.12 eV. Made ten times faster both ways, it raises the growth a few cycles later from 0.14 to 0.33, the most of 37 tried that pile up no residue. Over the last 20 of 200 more cycles the mean growth is 0.33 with that haste, and 0.14 without."}}, "RPBE": {"outcomes": {"50 to 650 °C": "no growth of Ir"}, "°C": [100, 150, 200, 250, 300, 350, 400], "Ir in a cycle": [0, 0, 0, 0, 0, 0, 0], "Ir from the precursor alone, with no sink for its carbon": [0, 0, 0, 0, 0, 0, 0], "Ir from the precursor alone, if its residues can form solids, and its carbon graphite, with no barrier": [0, 0, 0, 0, 0, 0, 0], "C left in broken ligands by its first dose": [0, 0, 0, 0, 0, 0, 0], "at_400_°C_where_the_cycles_give_no_growth": {"left_on_each_nm2": {"N*": 1.9}}}, "rev-vdW-DF2, if every adsorbate crowds every other": {"50 to 250 °C": "no growth of Ir, with solid C favoured", "275 °C": "self-limited growth, with solid C favoured", "300 to 650 °C": "self-limited growth"}}, "one_simulated_cycle": {"about": "Cycle 3 of rev-vdW-DF2's simulation at 350 °C, on each nm². Only the largest amounts are given.", "doses": [{"dose": "Ir(acac)3", "gases_given_off_less_taken_up": {"H2(g)": 6.4, "CO(g)": 3.8, "Ir(acac)3(g)": -0.63, "HCN(g)": 0.43, "N2(g)": 0.14}, "left_after_its_purge": {"C2*": 3.8, "N*": 1.1}}, {"dose": "NH3", "gases_given_off_less_taken_up": {"H2(g)": 64000, "NH3(g)": -43000, "N2(g)": 21000, "HCN(g)": 5.2}, "left_after_its_purge": {"N*": 1.6, "C2*": 0.79, "C*": 0.51, "CN*": 0.28}}]}, "simulated_window_up_to_400_°C": {"rev-vdW-DF2": "275 to 400 °C", "r²SCAN+rVV10": "300 to 400 °C", "optB88-vdW": "275 to 400 °C", "RPBE": "none", "agreement": "The functionals disagree on whether there is one.", "rev-vdW-DF2, if every adsorbate crowds every other": "300 to 400 °C", "what the precursor's own deposition leaves of each window if its carbon can also become graphite with no barrier": {"rev-vdW-DF2": "none", "r²SCAN+rVV10": "none", "optB88-vdW": "none"}, "caveat": "Within rev-vdW-DF2's window, a long dose of the precursor by itself favours solid C. It might go on decomposing on that solid, which the model can't show, so a real window may end far lower.", "solids_within_a_cycle": "At 350 °C rev-vdW-DF2 favours solid C after Ir(acac)3, by 0.64 eV an atom. The model keeps such atoms on top, for another dose to remove, so a real film may be less pure, or that solid.", "self-limited growth, without the window's other conditions": {"rev-vdW-DF2": "250 to 400 °C", "r²SCAN+rVV10": "250 to 400 °C", "optB88-vdW": "250 to 400 °C", "RPBE": "none"}}}